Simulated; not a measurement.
{"formula": "RbTlZn2Cl6", "space_group": "C2/c", "property": "orbital make-up of the electronic states", "method": {"name": "r²SCAN+rVV10, with Löwdin's projections of the states", "program": "our DFT code", "known_error": "In our tests on 61 crystals, our DFT code and VASP agreed within 0.05 eV on a centre and 1 point on a share nine times in ten, but another choice of orbitals often changes a share by 10 to 60% of itself, and typically moves a centre by 0.1 eV, or by 0.3 for an early metal's d and 0.7 for a metal's p."}, "notes": ["Our DFT code projects the states on free atoms' orbitals, made orthogonal by Löwdin's method, and our own script averages over energy, so counts and shares are approximate.", "A shell's centre is the mean energy of the middle 80% of its filled states, over all its element's atoms, and its marks are the means around their 10% and 90% points. Its count includes its share of the bonds, so a formally empty shell has one too.", "In our tests against measurement (in arXiv:1505.05245 and arXiv:2007.11150), r²SCAN put the d states of Zn and Cd 1.6 to 3.2 eV too high.", "Energies are from the valence-band top, and states are counted down to −17 eV. A shell may have gaps between its marks, so its centre is a mean and needn't be a level. Weight in a distant band can pull a mark far out, and the centre too.", "The shares of the highest filled and the lowest empty state are means over any states that are degenerate with them. Those within 0.3 eV can differ, since a flatter band nearby can outweigh that state.", "The rest of the states lies in shells that aren't named, such as most elements' outer s, or in no orbital, as between the atoms. At the lowest empty state it is so large that the named shells are a poor description. Most metals' empty p shells aren't projected on, so their neighbours' counts and shares take in part of that weight.", "These states are calculated without spin–orbit coupling, which would split Rb 4p and Tl 6p.", "The remaining notes are on the crystal's structure and ground state.", "Without spin–orbit coupling, the gap in r²SCAN+rVV10 of a halide of Tl or Pb is typically about 10% too narrow.", "With spin–orbit coupling a gap in r²SCAN+rVV10 is usually too narrow, so it needn't be nearer the real one than the gap without."], "caution": "The crystal's structure or ground state is in some doubt; see the notes after the results.", "structure": {"cell": {"a": 14.647, "b": 11.992, "c": 5.907, "beta": 89.73}, "sites": [["Rb", "4e", 0, 0.1209, 0.25], ["Tl", "4e", 0, 0.6168, 0.25], ["Zn", "8f", 0.2501, 0.4172, 0.3593], ["Cl", "8f", 0.1118, 0.1401, 0.7493], ["Cl", "8f", 0.111, 0.3645, 0.2526], ["Cl", "8f", 0.251, 0.3961, 0.7488]], "relaxed_in": "r²SCAN+rVV10", "starting_structure": "a calculated one from the Alexandria database"}, "values": {"filled_shells": {"Rb 4p": {"electrons_per_atom": 6.0, "centre_eV": -8.71, "lower_mark_eV": -8.8, "upper_mark_eV": -8.6}, "Tl 6s": {"electrons_per_atom": 1.9, "centre_eV": -2.65, "lower_mark_eV": -4.1, "upper_mark_eV": -0.1}, "Tl 6p": {"electrons_per_atom": 0.7, "centre_eV": null, "lower_mark_eV": null, "upper_mark_eV": -0.8}, "Zn 3d": {"electrons_per_atom": 10.0, "centre_eV": -5.01, "lower_mark_eV": -5.3, "upper_mark_eV": -3.6}, "Cl 3p": {"electrons_per_atom": 5.6, "centre_eV": -1.45, "lower_mark_eV": -3.9, "upper_mark_eV": -0.4}}, "shares_within_0.3_eV_of_the_valence_band_top_percent": {"Cl 3p": 79, "Tl 6s": 16, "Zn 3d": 3, "the rest": 1}, "shares_within_0.3_eV_of_the_conduction_band_bottom_percent": {"Tl 6p": 62, "Cl 3p": 10, "Tl 6s": 1, "the rest": 27}, "shares_of_the_highest_filled_state_percent": {"Cl 3p": 72, "Tl 6s": 24, "Zn 3d": 2, "the rest": 1}, "shares_of_the_lowest_empty_state_percent": {"Tl 6p": 22, "Cl 3p": 16, "the rest": 62}}, "ground_state": {"method": "r²SCAN+rVV10", "program": "our DFT code", "energy_above_hull_meV_per_atom": 5, "magnetic_order": "none"}, "notes_on_the_results": {"notes": ["Part of Tl 6p lies far down, among the s bands, which pull its lower mark down to −13.9 eV, and can pull its centre too, which comes out at −4.47 eV, so neither is given as a value.", "The highest energy at which Rb 4p holds most of the states is −8.63 eV, and the next band begins 3.30 eV above that.", "The remaining notes are on the crystal's structure and ground state.", "The crystal's relaxation moved far from the starting structure."]}, "run_times": {"this_property": ["Our DFT code, r²SCAN+rVV10 single point with density of states (20 atoms, 45 k-points, 360-point k-mesh for the density of states): 85 s on 16 vCPUs (Intel Xeon)."]}}